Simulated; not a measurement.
{"formula": "Mn3B4", "space_group": "Immm", "property": "dilute substitutional solute", "of": {"solute": "Al"}, "method": {"name": "r²SCAN supercell, relaxed in a fixed cell and corrected for its strain", "program": "dft", "known_error": "In pure non-magnetic metals, plain r²SCAN missed 22 measured heats of solution by 0.13 eV on average and up to 0.5, 32 changes of volume by 0.6 Å³ and up to 3.8, with transition metals' the worst, and 18 bindings with a vacancy by 0.07 eV and up to 0.2, and all three heats at saturation were 0.3 to 0.7 eV too high; no compound was checked; no magnet was checked in this functional."}, "notes": ["One atom of Al took the place of one of Mn or B in a ferromagnetic supercell of 91 atoms that repeats every 9.9 Å, and the atoms were relaxed in the fixed cell. Each of four unlike sites was calculated.", "An element's sites are numbered in the order in which the structure lists them.", "The remaining notes are on the crystal's structure and ground state.", "r²SCAN can give a metal moments that are too large, or that the real one lacks, and can choose the wrong order."], "values": {"replaces": "Mn", "site": ["Mn", "2a", 0, 0, 0], "heat_of_solution_from_its_element_eV": 0.27, "chemical_potential_of_the_replaced_atom_for_that_heat_from_its_element_eV": -0.86, "heat_of_solution_at_saturation_eV": 0.46, "change_of_volume_Å3_per_solute_atom": 1.6}, "structure": {"cell": {"a": 2.943, "b": 3.004, "c": 12.876}, "sites": [["Mn", "2a", 0, 0, 0], ["Mn", "4j", 0.5, 0, 0.1874], ["B", "4i", 0, 0, 0.4334], ["B", "4j", 0.5, 0, 0.3585]], "relaxed_in": "r²SCAN", "starting_structure": "a calculated one from the Materials Project"}, "ground_state": {"method": "r²SCAN", "program": "dft", "energy_above_hull_meV_per_atom": 20, "magnetic_order": "ferromagnetic"}, "notes_on_the_results": {"notes": ["Its heat of solution on Mn1 is 0.27 eV, counted from fcc Al (space group Fm-3m). That is for the growth of the host that favours the solute most, with a chemical potential, counted from the element at 0 K, of −0.86 eV for Mn, in equilibrium with solid MnB₄ from the Materials Project and solid MnB from the Materials Project. The heat would be 0.40 eV on Mn2, 3.01 eV on B2 and 3.83 eV on B1, in the growth that favours each. At saturation the heat on Mn1 is 0.46 eV, with chemical potentials, counted from the elements at 0 K, of −0.19 eV for Al and −0.86 eV for Mn, in equilibrium with solid MnB from the Materials Project and solid Mn₃AlB₄ (structure by analogy). That heat depends on how stable solid Mn₃AlB₄ really is, for which only a predicted structure was used. The higher the heat at saturation, the less dissolves.", "With the Al on Mn1, relaxing moves the nearest atoms: 12 B by 0.01 Å outwards. The Al stays on the site, and as nearest neighbours has 12 B at 2.29 to 2.36 Å. By the cell's stress and the host's bulk modulus, each atom of Al would swell the crystal by 1.6 Å³, or 19% of a mean atom's volume. The Al has next to no moment. It changes the crystal's net moment by −2.50 μB.", "On Mn2 the Al would change the volume by +0.9 Å³, and has 7 B at 2.21 to 2.26 Å and 4 Mn at 2.61 Å. On B2 it would change the volume by +10.9 Å³, and has 2 B at 2.00 Å and 5 Mn at 2.25 to 2.29 Å. On B1 it would change the volume by +11.5 Å³, and has 3 B at 1.94 to 1.99 Å and 2 Mn at 2.27 Å.", "No site between the atoms was calculated. Each cell was relaxed again after the Al had been pushed 0.3 Å off its place, so that no symmetry could hold it. That gained no more than 0.02 eV. A lower form may still have been missed. Zero-point motion and the entropy of vibrations are left out."]}, "run_times": {"this_property": ["Choice of a supercell: 2 s on 16 vCPUs (AMD EPYC).", "r²SCAN single point (7 atoms, 2,496 k-points, spin-polarised): 42 s on 16 vCPUs (AMD EPYC).", "r²SCAN single point, 6 runs (spin-polarised): from 35 s (7 atoms, 2,496 k-points) to 7.1 min (91 atoms, 192 k-points) on 16 vCPUs (AMD EPYC), summing to 25 min.", "r²SCAN relaxation in a fixed cell, 12 runs (91 atoms, 3×3×3 k-mesh, spin-polarised): from 52 s (4 steps) to 3.7 min (5 steps) on 16 vCPUs (AMD EPYC), summing to 27 min.", "Together these used 14 vCPU-hours.", "Its runs, timed or not, include those on the perfect crystal, but not any shared ones behind its elements' energies and its competing phases."]}}